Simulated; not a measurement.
{"formula": "Na5Li4Ti5O14", "space_group": "P1", "property": "electric field gradients and quadrupole couplings", "method": {"name": "r²SCAN+U (U = 1.4 eV on Ti)", "program": "dft", "known_error": "In our tests on 74 crystals, none a known magnet or with a U, 83 quadrupole couplings lay typically 10% from the measured ones, but small ones can be far off, and in four salts with nearly degenerate d orbitals Fe's Mössbauer splittings were mostly 1.6 to 3 times too large."}, "notes": ["The gradients are for atoms at rest. Vzz is the tensor's principal value of largest size. A coupling is the size of eQVzz/h, for the isotope's tabulated quadrupole moment Q (Stone, IAEA, INDC(NDS)-0833, 2021). A site's number counts its element's sites in the structure's order.", "The gradients are those of the magnetic state, whose order, uneven filling of the orbitals or slight distortion can give a site a gradient or an asymmetry that the structure's symmetry forbids. Where it makes a site's atoms differ, the largest is given. An NQR line leaves out the hyperfine field of that order, which would split it.", "The remaining notes are on the crystal's structure and ground state.", "r²SCAN+U can choose the wrong magnetic order, or give one to a crystal that really has none.", "A U can give moments to a compound with one d electron that really has none, as it does the metal SrVO₃, and VO₂, whose ions really pair."], "caution": "Some of these results are doubtful; see the notes after them.", "values": {"sites": {"Na1": {"Vzz_1e21_V_per_m2": -1.37, "asymmetry": 0.34, "Vzz_axis": "at 35° to its shortest bond (to O)", "isotope": "23Na", "quadrupole_coupling_size_MHz": 3.43, "highest_NQR_line_MHz": 1.75}, "Na2": {"Vzz_1e21_V_per_m2": -0.81, "asymmetry": 0.5, "Vzz_axis": "at 60° to its shortest bond (to O)", "isotope": "23Na", "quadrupole_coupling_size_MHz": 2.04, "highest_NQR_line_MHz": 1.06}, "Na3": {"Vzz_1e21_V_per_m2": -1.34, "asymmetry": 0.17, "Vzz_axis": "at 27° to its shortest bond (to O)", "isotope": "23Na", "quadrupole_coupling_size_MHz": 3.37, "highest_NQR_line_MHz": 1.69}, "Na4": {"Vzz_1e21_V_per_m2": -1.42, "asymmetry": 0.54, "Vzz_axis": "at 39° to its shortest bond (to O)", "isotope": "23Na", "quadrupole_coupling_size_MHz": 3.57, "highest_NQR_line_MHz": 1.87}, "Na5": {"Vzz_1e21_V_per_m2": -1.22, "asymmetry": 0.08, "Vzz_axis": "at 30° to its shortest bond (to O)", "isotope": "23Na", "quadrupole_coupling_size_MHz": 3.06, "highest_NQR_line_MHz": 1.53}, "Li1": {"Vzz_1e21_V_per_m2": -0.086, "asymmetry": 0.63, "isotope": "7Li", "quadrupole_coupling_size_MHz": 0.084, "highest_NQR_line_MHz": 0.044}, "Li2": {"Vzz_1e21_V_per_m2": -0.054, "asymmetry": 0.49, "isotope": "7Li", "quadrupole_coupling_size_MHz": 0.052, "highest_NQR_line_MHz": 0.027}, "Li3": {"Vzz_1e21_V_per_m2": -0.051, "asymmetry": 0.77, "isotope": "7Li", "quadrupole_coupling_size_MHz": 0.05, "highest_NQR_line_MHz": 0.027}, "Li4": {"Vzz_1e21_V_per_m2": -0.2, "asymmetry": 0.51, "isotope": "7Li", "quadrupole_coupling_size_MHz": 0.197, "highest_NQR_line_MHz": 0.103}, "Ti1": {"Vzz_1e21_V_per_m2": 2.21, "asymmetry": 0.68, "isotope": "49Ti", "quadrupole_coupling_size_MHz": 13.2, "highest_NQR_line_MHz": 2.69}, "Ti2": {"Vzz_1e21_V_per_m2": -3.49, "asymmetry": 0.64, "isotope": "49Ti", "quadrupole_coupling_size_MHz": 20.8, "highest_NQR_line_MHz": 4.27}, "Ti3": {"Vzz_1e21_V_per_m2": 1.49, "asymmetry": 0.67, "isotope": "49Ti", "quadrupole_coupling_size_MHz": 8.91, "highest_NQR_line_MHz": 1.82}, "Ti4": {"Vzz_1e21_V_per_m2": -2.34, "asymmetry": 0.37, "isotope": "49Ti", "quadrupole_coupling_size_MHz": 14.0, "highest_NQR_line_MHz": 2.95}, "Ti5": {"Vzz_1e21_V_per_m2": 1.89, "asymmetry": 0.69, "isotope": "49Ti", "quadrupole_coupling_size_MHz": 11.3, "highest_NQR_line_MHz": 2.3}, "O1": {"Vzz_1e21_V_per_m2": -1.22, "asymmetry": 0.49, "isotope": "17O", "quadrupole_coupling_size_MHz": 0.754, "highest_NQR_line_MHz": 0.217}, "O2": {"Vzz_1e21_V_per_m2": 0.41, "asymmetry": 0.91, "isotope": "17O", "quadrupole_coupling_size_MHz": 0.256, "highest_NQR_line_MHz": 0.069}, "O3": {"Vzz_1e21_V_per_m2": -0.91, "asymmetry": 0.72, "isotope": "17O", "quadrupole_coupling_size_MHz": 0.563, "highest_NQR_line_MHz": 0.156}, "O4": {"Vzz_1e21_V_per_m2": -1.49, "asymmetry": 0.62, "isotope": "17O", "quadrupole_coupling_size_MHz": 0.923, "highest_NQR_line_MHz": 0.26}, "O5": {"Vzz_1e21_V_per_m2": 1.77, "asymmetry": 0.28, "isotope": "17O", "quadrupole_coupling_size_MHz": 1.09, "highest_NQR_line_MHz": 0.323}, "O6": {"Vzz_1e21_V_per_m2": -1.52, "asymmetry": 0.81, "isotope": "17O", "quadrupole_coupling_size_MHz": 0.941, "highest_NQR_line_MHz": 0.257}, "O7": {"Vzz_1e21_V_per_m2": -1.13, "asymmetry": 0.83, "isotope": "17O", "quadrupole_coupling_size_MHz": 0.698, "highest_NQR_line_MHz": 0.19}, "O8": {"Vzz_1e21_V_per_m2": -1.54, "asymmetry": 0.1, "isotope": "17O", "quadrupole_coupling_size_MHz": 0.955, "highest_NQR_line_MHz": 0.286}, "O9": {"Vzz_1e21_V_per_m2": 0.84, "asymmetry": 0.84, "isotope": "17O", "quadrupole_coupling_size_MHz": 0.519, "highest_NQR_line_MHz": 0.141}, "O10": {"Vzz_1e21_V_per_m2": -1.88, "asymmetry": 0.24, "isotope": "17O", "quadrupole_coupling_size_MHz": 1.17, "highest_NQR_line_MHz": 0.346}, "O11": {"Vzz_1e21_V_per_m2": 1.69, "asymmetry": 0.77, "isotope": "17O", "quadrupole_coupling_size_MHz": 1.04, "highest_NQR_line_MHz": 0.287}, "O12": {"Vzz_1e21_V_per_m2": -0.84, "asymmetry": 0.77, "isotope": "17O", "quadrupole_coupling_size_MHz": 0.52, "highest_NQR_line_MHz": 0.143}, "O13": {"Vzz_1e21_V_per_m2": -1.73, "asymmetry": 0.48, "isotope": "17O", "quadrupole_coupling_size_MHz": 1.07, "highest_NQR_line_MHz": 0.308}, "O14": {"Vzz_1e21_V_per_m2": 1.19, "asymmetry": 0.42, "isotope": "17O", "quadrupole_coupling_size_MHz": 0.734, "highest_NQR_line_MHz": 0.213}}}, "structure": {"cell": {"a": 5.173, "b": 6.959, "c": 8.126, "alpha": 88.22, "beta": 77.97, "gamma": 82.14}, "sites": [["Na", "1a", 0, 0, 0], ["Na", "1a", 0.1336, 0.7024, 0.703], ["Na", "1a", 0.4076, 0.1416, 0.1361], ["Na", "1a", 0.5596, 0.8617, 0.8553], ["Na", "1a", 0.8464, 0.2731, 0.2813], ["Li", "1a", 0.0536, 0.8514, 0.3605], ["Li", "1a", 0.269, 0.4104, 0.441], ["Li", "1a", 0.3511, 0.2918, 0.7816], ["Li", "1a", 0.7284, 0.5726, 0.5462], ["Ti", "1a", 0.1991, 0.5689, 0.0754], ["Ti", "1a", 0.4857, 0.0062, 0.5033], ["Ti", "1a", 0.6223, 0.7149, 0.2291], ["Ti", "1a", 0.7743, 0.4281, 0.9171], ["Ti", "1a", 0.9125, 0.1517, 0.6417], ["O", "1a", 0.085, 0.324, 0.0185], ["O", "1a", 0.1763, 0.1318, 0.4183], ["O", "1a", 0.231, 0.0161, 0.7161], ["O", "1a", 0.3182, 0.8166, 0.125], ["O", "1a", 0.422, 0.725, 0.4509], ["O", "1a", 0.4449, 0.555, 0.8558], ["O", "1a", 0.5087, 0.4549, 0.1689], ["O", "1a", 0.5968, 0.2531, 0.539], ["O", "1a", 0.6939, 0.1612, 0.8644], ["O", "1a", 0.7062, 0.9669, 0.2667], ["O", "1a", 0.7955, 0.8959, 0.5907], ["O", "1a", 0.8839, 0.6925, 0.9923], ["O", "1a", 0.9462, 0.582, 0.299], ["O", "1a", 0.9886, 0.4122, 0.67]], "relaxed_in": "r²SCAN+U (U = 1.4 eV on Ti)", "starting_structure": "a calculated one from the Materials Project"}, "ground_state": {"method": "r²SCAN+U", "program": "dft", "energy_above_hull_meV_per_atom": 18, "magnetic_order": "ferromagnetic", "kind_of_order_is_decided_in_this_method": false}, "notes_on_the_results": {"notes": ["Where the asymmetry is near 1, Vzz's sign and axis say little.", "The remaining notes are on the crystal's structure and ground state.", "The magnetic order is undecided, since the lowest states are too close to rank with confidence.", "The gap depends on the order: in r²SCAN+U and on the same k-points, another state, with opposed spins and no net moment, has a gap that is 0.05 eV wider.", "The electrons with a U may settle in several states, and this is the lowest that a search found in this cell."]}, "run_times": {"this_property": ["r²SCAN+U single point with electric field gradients (28 atoms, 144 k-points, spin-polarised): 2.1 min on 16 vCPUs (Intel Xeon)."]}}